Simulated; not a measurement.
{"formula": "CdSnSbP", "space_group": "Cc", "property": "point defect", "of": {"defect": "In on Cd's site"}, "method": {"name": "r²SCAN+rVV10 supercell at one k-point, searched from several starting structures in PBEsol, corrected for its size, and set against HSE06's band edges", "program": "VASP 6.6.1, with our DFT code for the band edges and the permittivity, and pydefect 0.10.1 for the correction", "known_error": "Twenty donors' levels were 0.15 eV from measured ones on average, but the seven deeper than 0.1 eV were 0.4 off and the worst 1.4; formation energies were 0.5 eV off for Schottky and Frenkel pairs, nearly all in halides, and a like calculation of neutral oxygen vacancies was 0.8 eV off."}, "caution": "Some of these results are doubtful; see the notes after them.", "values": {"host_band_gap_eV": 0.59, "stable_charges": [1, 0], "transition_levels": [{"charges": "+1/0", "above_valence_band_eV": 0.58, "below_conduction_band_eV": 0.01, "kind": "shallow donor"}], "formation_energy_with_fermi_level_at_valence_band_top_eV": {"+1": -0.13, "0": 0.46}, "formation_energy_with_fermi_level_in_mid_gap_eV": 0.17, "growth_for_these_energies": {"favours_the_defect": "most", "chemical_potentials_from_elements_at_0_K_eV": {"In": -0.47, "Cd": -0.18}, "in_equilibrium_with": ["the phases into which the crystal would decompose, in its place", "solid CdSnP₂ from the Materials Project", "solid CdSnSb₂ from the Materials Project", "solid InP from the Materials Project", "solid SnSb from the Materials Project"]}}, "structure": {"cell": {"a": 8.801, "b": 8.81, "c": 7.432, "beta": 125.24}, "sites": [["Cd", "4a", 0, 0.1485, 0], ["Sn", "4a", 0.0355, 0.3877, 0.5012], ["Sb", "4a", 0.1457, 0.121, 0.7504], ["P", "4a", 0.1446, 0.3806, 0.251]], "relaxed_in": "r²SCAN+rVV10", "starting_structure": "a calculated one from the Open Quantum Materials Database"}, "ground_state": {"method": "r²SCAN+rVV10", "program": "our DFT code", "energy_above_hull_meV_per_atom": 20, "magnetic_order": "none"}, "notes_on_the_results": {"notes": ["Charges from +1 to −3 were calculated, in a supercell of 48 atoms whose images lie 11.5 Å apart. There, at one mean-value k-point, away from Γ, VASP relaxed 21 defect structures with PBEsol, and then, with r²SCAN+rVV10, the best at each charge that the defect held. A relaxation stops, often at its first step in the second functional, once it is predicted to gain under 4 meV more in the first or 8 meV in the second, and that gain is counted. One that runs out of steps may have up to 50 meV left. The size correction (after Kumagai and Oba) uses a static permittivity of 13.7 to 14.7 by axis, from our DFT code's perturbation theory with r²SCAN. That functional gives this crystal a direct gap of only 0.31 eV, so the permittivity is a rough one, from a coarse k-mesh that avoids the points of high symmetry.", "Aligned by the mean electrostatic potential, HSE06's valence-band top lies 0.17 eV below r²SCAN+rVV10's, and its conduction-band bottom 0.14 eV above r²SCAN+rVV10's, whose gap is 0.29 eV with the supercell's settings. These values leave out spin–orbit coupling, which narrows the ground state's gap by 0.07 eV. Unless it is said below, a deep level stays put while those edges move, so its depth changes by that edge's shift.", "The level (+1/0) is shallow: no deeper state of its electron was found by a search that began in PBEsol, and a hydrogen-like model with a calculated band mass of 0.066 free-electron masses binds it by under 0.01 eV.", "At a charge of +1, it has 2 P at 2.58 Å and 2 Sb at 2.82 Å, where Cd had 2 P at 2.56 Å and 2 Sb at 2.82 Å.", "These energies put the crystal 20 meV per atom above its competing phases of other formulas, which is within the functional's error, so it is taken as level with them, which narrows the chemical potentials' range or fixes them.", "At a charge of −3 at least one starting structure didn't settle, or rearranged the whole cell, and is left out.", "With the Fermi level at the valence-band top, the formation energy is 2.47 eV at a charge of −1, 4.10 eV at −2 and 5.27 eV at −3. By these runs those charges are never stable, and in a larger cell the defect may not keep them.", "With the Fermi level less than 0.13 eV above the valence-band top its energy is below zero, so it would form until it had pushed the Fermi level back.", "With so narrow a gap in r²SCAN the bands are far from parabolic, so the band mass is rough, and so is a shallow level's depth. Only the nearest neighbours are listed, so longer bonds may be left out.", "The remaining notes are on the crystal's structure and ground state.", "In r²SCAN+rVV10, a gap as narrow as this crystal's is often half the real one, or less."]}, "run_times": {"this_property": ["Our DFT code, r²SCAN single point, 2 runs (8 atoms): 9 s (36 k-points) and 16 s (180 k-points) on 4 vCPUs (Intel Xeon 6975P-C).", "Our DFT code, r²SCAN single point with band energies, 5 runs (8 atoms): from 8 s (100 k-points, bands at 1 k-point) to 52 s (100 k-points, bands at 177 k-points) on 4 vCPUs, summing to 1.8 min.", "Our DFT code, HSE06 single point with band energies (8 atoms, 75 k-points, bands at 4 k-points): 2.3 min on 16 vCPUs (AMD EPYC).", "Our DFT code, r²SCAN DFPT permittivity and Born charges with their ground state (8 atoms, 32 k-points): 2.9 min on 4 vCPUs (AMD EPYC 9R45).", "Our DFT code, r²SCAN DFPT Γ-point phonons with their ground state (8 atoms, 32 k-points): 21 min on 4 vCPUs (AMD EPYC 9R45).", "pydefect, finite-size charge corrections, 24 runs: 2 to 3 s each on 4 vCPUs (AMD EPYC), summing to 66 s.", "Its runs, timed or not, include those on the perfect crystal, and any on an element, but not those behind its hull of competing phases."]}}